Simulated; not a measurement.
{"series": "A free film of tetragonal (P4₂/nmc) HfO2 with (112) faces, 8 layers of cations thick, at its crystal's own lattice, with n × (O added as a peroxide) on each face of the cell", "what_changes": "the number n", "about": "These values are gathered from the members' own records, and the series may have further members that aren't given here. A pair of members is compared in the methods that have both. The methods disagree on it if two put it in opposite orders, each by more than any stated margin, and it's otherwise too close to tell if one is within that margin. Signs are counted likewise. A percentage is null where the mean size is within the margin. Agreement between methods doesn't show that they're right.", "quantities": [{"quantity": "the mean surface energy of its two faces, against free O2 at 0 K, in J/m²", "methods_and_checks": ["Single points, in VASP unless another code is named, on r²SCAN+rVV10 structures that the learned potential PET-MAD searched, at 0 K with static nuclei. One-shot HSE06 is HSE06's energy and levels on r²SCAN+rVV10's orbitals, without self-consistency. It hasn't been checked against measurements. A search with twice the effort, from another seed, found a lower form, by over 0.02 J/m², in 3 of 34 films with an ending or moved ions that keep their phase. The largest gain was 0.09 J/m², or 8% of their mean surface energy. The records give the forms so found, but a film with no such start may have missed as much."], "members": [{"member": "n = 1", "note": "A film that we count as having left this phase is 0.02 J/m² lower in r²SCAN+rVV10. The bare film that its change counts from is only metastable, 0.30 J/m² over one that has left the phase, in r²SCAN+rVV10.", "r²SCAN+rVV10": 1.765, "r²SCAN": 1.549, "PBEsol": 1.398, "LDA": 1.525, "one-shot HSE06": 1.477, "HSE06": 1.474}, {"member": "n = 3", "note": "A film that we count as having left this phase is 0.08 J/m² lower in r²SCAN+rVV10. The bare film that its change counts from is only metastable, 0.30 J/m² over one that has left the phase, in r²SCAN+rVV10.", "r²SCAN+rVV10": 2.361, "r²SCAN": 2.233, "PBEsol": 1.962, "LDA": 1.85, "one-shot HSE06": 2.277}], "agreement": {"margin": 0.02, "all methods": {"on_each_member's_sign": {"agree": 2, "disagree": 0}, "on_each_pair's_order": {"agree": 1, "disagree": 0}}, "r²SCAN against r²SCAN+rVV10": {"on_each_member's_sign": {"agree": 2, "disagree": 0}, "on_each_pair's_order": {"agree": 1, "disagree": 0}, "mean_difference": -0.172, "mean_absolute_difference_as_percent_of_the_mean_size": 8.3, "mean_absolute_difference_in_changes_between_members_as_percent_of_their_mean_size": 14.8}, "PBEsol against r²SCAN+rVV10": {"on_each_member's_sign": {"agree": 2, "disagree": 0}, "on_each_pair's_order": {"agree": 1, "disagree": 0}, "mean_difference": -0.383, "mean_absolute_difference_as_percent_of_the_mean_size": 18.6, "mean_absolute_difference_in_changes_between_members_as_percent_of_their_mean_size": 5.4}, "LDA against r²SCAN+rVV10": {"on_each_member's_sign": {"agree": 2, "disagree": 0}, "on_each_pair's_order": {"agree": 1, "disagree": 0}, "mean_difference": -0.376, "mean_absolute_difference_as_percent_of_the_mean_size": 18.2, "mean_absolute_difference_in_changes_between_members_as_percent_of_their_mean_size": 45.5}, "one-shot HSE06 against r²SCAN+rVV10": {"on_each_member's_sign": {"agree": 2, "disagree": 0}, "on_each_pair's_order": {"agree": 1, "disagree": 0}, "mean_difference": -0.186, "mean_absolute_difference_as_percent_of_the_mean_size": 9.0, "mean_absolute_difference_in_changes_between_members_as_percent_of_their_mean_size": 34.2}}}, {"quantity": "the film's energy over the compound's usual crystal, against free O2 at 0 K, in meV per cation", "methods_and_checks": ["Single points, in VASP unless another code is named, on r²SCAN+rVV10 structures that the learned potential PET-MAD searched, at 0 K with static nuclei. One-shot HSE06 is HSE06's energy and levels on r²SCAN+rVV10's orbitals, without self-consistency. It hasn't been checked against measurements. A search with twice the effort, from another seed, found a lower form, by over 0.02 J/m², in 3 of 34 films with an ending or moved ions that keep their phase. The largest gain was 0.09 J/m², or 8% of their mean surface energy. The records give the forms so found, but a film with no such start may have missed as much."], "members": [{"member": "n = 1", "note": "A film that we count as having left this phase is 0.02 J/m² lower in r²SCAN+rVV10. The bare film that its change counts from is only metastable, 0.30 J/m² over one that has left the phase, in r²SCAN+rVV10.", "r²SCAN+rVV10": 628.5, "r²SCAN": 586.9, "PBEsol": 531.4, "LDA": 547.2, "one-shot HSE06": 574.5, "HSE06": 572.8}, {"member": "n = 3", "note": "A film that we count as having left this phase is 0.08 J/m² lower in r²SCAN+rVV10. The bare film that its change counts from is only metastable, 0.30 J/m² over one that has left the phase, in r²SCAN+rVV10.", "r²SCAN+rVV10": 797.5, "r²SCAN": 781.1, "PBEsol": 691.5, "LDA": 639.5, "one-shot HSE06": 801.5}], "agreement": {"margin": 3.0, "all methods": {"on_each_member's_sign": {"agree": 2, "disagree": 0}, "on_each_pair's_order": {"agree": 1, "disagree": 0}}, "r²SCAN against r²SCAN+rVV10": {"on_each_member's_sign": {"agree": 2, "disagree": 0}, "on_each_pair's_order": {"agree": 1, "disagree": 0}, "mean_difference": -29.0, "mean_absolute_difference_as_percent_of_the_mean_size": 4.1, "mean_absolute_difference_in_changes_between_members_as_percent_of_their_mean_size": 14.9}, "PBEsol against r²SCAN+rVV10": {"on_each_member's_sign": {"agree": 2, "disagree": 0}, "on_each_pair's_order": {"agree": 1, "disagree": 0}, "mean_difference": -102.0, "mean_absolute_difference_as_percent_of_the_mean_size": 14.2, "mean_absolute_difference_in_changes_between_members_as_percent_of_their_mean_size": 5.3}, "LDA against r²SCAN+rVV10": {"on_each_member's_sign": {"agree": 2, "disagree": 0}, "on_each_pair's_order": {"agree": 1, "disagree": 0}, "mean_difference": -120.0, "mean_absolute_difference_as_percent_of_the_mean_size": 16.8, "mean_absolute_difference_in_changes_between_members_as_percent_of_their_mean_size": 45.4}, "one-shot HSE06 against r²SCAN+rVV10": {"on_each_member's_sign": {"agree": 2, "disagree": 0}, "on_each_pair's_order": {"agree": 1, "disagree": 0}, "mean_difference": -25.0, "mean_absolute_difference_as_percent_of_the_mean_size": 4.1, "mean_absolute_difference_in_changes_between_members_as_percent_of_their_mean_size": 34.3}}}, {"quantity": "the film's gap, in eV", "methods_and_checks": ["Single points, in VASP unless another code is named, on r²SCAN+rVV10 structures that the learned potential PET-MAD searched, at 0 K with static nuclei. One-shot HSE06 is HSE06's energy and levels on r²SCAN+rVV10's orbitals, without self-consistency. The crystals' ionisation energies in HSE06, one-shot or self-consistent, against 9 from photoemission on oxides and GaN: 7% off on average (our mark is 10%), and 3 are too large in size; the changes between them are 71% off (mark 50%), and 24 of 27 go the right way. This missed our marks. A search with twice the effort, from another seed, found a lower form, by over 0.02 J/m², in 3 of 34 films with an ending or moved ions that keep their phase. The largest gain was 0.09 J/m², or 8% of their mean surface energy. The records give the forms so found, but a film with no such start may have missed as much. One-shot gaps are wider than self-consistent ones by 10% in TiO2, 32% in CeO2, and within 5% of them in our other compounds that had both."], "members": [{"member": "n = 1", "note": "A film that we count as having left this phase is 0.02 J/m² lower in r²SCAN+rVV10. The bare film that its change counts from is only metastable, 0.30 J/m² over one that has left the phase, in r²SCAN+rVV10.", "r²SCAN+rVV10": 4.12, "one-shot HSE06": 5.61, "HSE06": 5.49}, {"member": "n = 3", "note": "A film that we count as having left this phase is 0.08 J/m² lower in r²SCAN+rVV10. The bare film that its change counts from is only metastable, 0.30 J/m² over one that has left the phase, in r²SCAN+rVV10.", "r²SCAN+rVV10": 3.14, "one-shot HSE06": 4.69}], "agreement": {"margin": 0.05, "all methods": {"on_each_member's_sign": {"agree": 2, "disagree": 0}, "on_each_pair's_order": {"agree": 1, "disagree": 0}}, "one-shot HSE06 against r²SCAN+rVV10": {"on_each_member's_sign": {"agree": 2, "disagree": 0}, "on_each_pair's_order": {"agree": 1, "disagree": 0}, "mean_difference": 1.52, "mean_absolute_difference_as_percent_of_the_mean_size": 41.9, "mean_absolute_difference_in_changes_between_members_as_percent_of_their_mean_size": 6.1}}}, {"quantity": "the crystal's ionisation energy through the film's faces, as their mean, in eV", "methods_and_checks": ["Single points, in VASP unless another code is named, on r²SCAN+rVV10 structures that the learned potential PET-MAD searched, at 0 K with static nuclei. One-shot HSE06 is HSE06's energy and levels on r²SCAN+rVV10's orbitals, without self-consistency. The crystals' ionisation energies in HSE06, one-shot or self-consistent, against 9 from photoemission on oxides and GaN: 7% off on average (our mark is 10%), and 3 are too large in size; the changes between them are 71% off (mark 50%), and 24 of 27 go the right way. This missed our marks. A search with twice the effort, from another seed, found a lower form, by over 0.02 J/m², in 3 of 34 films with an ending or moved ions that keep their phase. The largest gain was 0.09 J/m², or 8% of their mean surface energy. The records give the forms so found, but a film with no such start may have missed as much. One-shot gaps are wider than self-consistent ones by 10% in TiO2, 32% in CeO2, and within 5% of them in our other compounds that had both."], "members": [{"member": "n = 1", "note": "A film that we count as having left this phase is 0.02 J/m² lower in r²SCAN+rVV10. The bare film that its change counts from is only metastable, 0.30 J/m² over one that has left the phase, in r²SCAN+rVV10.", "r²SCAN+rVV10": 7.6, "one-shot HSE06": 8.31, "HSE06": 8.32}, {"member": "n = 3", "note": "A film that we count as having left this phase is 0.08 J/m² lower in r²SCAN+rVV10. The bare film that its change counts from is only metastable, 0.30 J/m² over one that has left the phase, in r²SCAN+rVV10.", "r²SCAN+rVV10": 8.87, "one-shot HSE06": 9.58}], "agreement": {"margin": 0.05, "all methods": {"on_each_member's_sign": {"agree": 2, "disagree": 0}, "on_each_pair's_order": {"agree": 1, "disagree": 0}}, "one-shot HSE06 against r²SCAN+rVV10": {"on_each_member's_sign": {"agree": 2, "disagree": 0}, "on_each_pair's_order": {"agree": 1, "disagree": 0}, "mean_difference": 0.71, "mean_absolute_difference_as_percent_of_the_mean_size": 8.6, "mean_absolute_difference_in_changes_between_members_as_percent_of_their_mean_size": 0.0}}}, {"quantity": "the energy of the change from the bare film, against free O2 at 0 K, in eV for each (O added as a peroxide)", "methods_and_checks": ["Single points, in VASP unless another code is named, on r²SCAN+rVV10 structures that the learned potential PET-MAD searched, at 0 K with static nuclei. One-shot HSE06 is HSE06's energy and levels on r²SCAN+rVV10's orbitals, without self-consistency. It hasn't been checked against measurements. A search with twice the effort, from another seed, found a lower form, by over 0.02 J/m², in 3 of 34 films with an ending or moved ions that keep their phase. The largest gain was 0.09 J/m², or 8% of their mean surface energy. The records give the forms so found, but a film with no such start may have missed as much."], "members": [{"member": "n = 1", "note": "A film that we count as having left this phase is 0.02 J/m² lower in r²SCAN+rVV10. The bare film that its change counts from is only metastable, 0.30 J/m² over one that has left the phase, in r²SCAN+rVV10.", "r²SCAN+rVV10": -0.732, "r²SCAN": -0.648, "PBEsol": -0.694, "LDA": -0.88, "one-shot HSE06": -0.491, "HSE06": -0.485}, {"member": "n = 3", "note": "A film that we count as having left this phase is 0.08 J/m² lower in r²SCAN+rVV10. The bare film that its change counts from is only metastable, 0.30 J/m² over one that has left the phase, in r²SCAN+rVV10.", "r²SCAN+rVV10": 0.207, "r²SCAN": 0.302, "PBEsol": 0.196, "LDA": -0.047, "one-shot HSE06": 0.442}], "agreement": {"margin": 0.03, "all methods": {"on_each_member's_sign": {"agree": 1, "disagree": 1}, "on_each_pair's_order": {"agree": 1, "disagree": 0}}, "r²SCAN against r²SCAN+rVV10": {"on_each_member's_sign": {"agree": 2, "disagree": 0}, "on_each_pair's_order": {"agree": 1, "disagree": 0}, "mean_difference": 0.0895, "mean_absolute_difference_as_percent_of_the_mean_size": 19.1, "mean_absolute_difference_in_changes_between_members_as_percent_of_their_mean_size": 1.2}, "PBEsol against r²SCAN+rVV10": {"on_each_member's_sign": {"agree": 2, "disagree": 0}, "on_each_pair's_order": {"agree": 1, "disagree": 0}, "mean_difference": 0.0135, "mean_absolute_difference_as_percent_of_the_mean_size": 5.2, "mean_absolute_difference_in_changes_between_members_as_percent_of_their_mean_size": 5.2}, "LDA against r²SCAN+rVV10": {"on_each_member's_sign": {"agree": 1, "disagree": 1}, "on_each_pair's_order": {"agree": 1, "disagree": 0}, "mean_difference": -0.201, "mean_absolute_difference_as_percent_of_the_mean_size": 42.8, "mean_absolute_difference_in_changes_between_members_as_percent_of_their_mean_size": 11.3}, "one-shot HSE06 against r²SCAN+rVV10": {"on_each_member's_sign": {"agree": 2, "disagree": 0}, "on_each_pair's_order": {"agree": 1, "disagree": 0}, "mean_difference": 0.238, "mean_absolute_difference_as_percent_of_the_mean_size": 50.7, "mean_absolute_difference_in_changes_between_members_as_percent_of_their_mean_size": 0.6}}}, {"quantity": "the mean surface stress, in N/m", "methods_and_checks": ["Single points, in VASP unless another code is named, on r²SCAN+rVV10 structures that the learned potential PET-MAD searched, at 0 K with static nuclei. One-shot HSE06 is HSE06's energy and levels on r²SCAN+rVV10's orbitals, without self-consistency. It hasn't been checked against measurements. A search with twice the effort, from another seed, found a lower form, by over 0.02 J/m², in 3 of 34 films with an ending or moved ions that keep their phase. The largest gain was 0.09 J/m², or 8% of their mean surface energy. The records give the forms so found, but a film with no such start may have missed as much."], "members": [{"member": "n = 1", "note": "A film that we count as having left this phase is 0.02 J/m² lower in r²SCAN+rVV10. The bare film that its change counts from is only metastable, 0.30 J/m² over one that has left the phase, in r²SCAN+rVV10.", "r²SCAN+rVV10": 2.94}, {"member": "n = 3", "note": "A film that we count as having left this phase is 0.08 J/m² lower in r²SCAN+rVV10. The bare film that its change counts from is only metastable, 0.30 J/m² over one that has left the phase, in r²SCAN+rVV10.", "r²SCAN+rVV10": 0.87}]}]}